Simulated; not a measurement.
{"formula": "Gd2O2S", "space_group": "P-3m1", "property": "Bader charges", "method": {"name": "r²SCAN, with Bader's analysis of the density", "program": "our DFT code", "known_error": "In our tests on over 100 crystals, our DFT code's and VASP's mean charges of an element differed by 0.01 e in the median, and by about 0.3 e at most, in perchlorates, where our DFT code's match a calculation with all the electrons."}, "notes": ["A Bader charge is not an oxidation state: in a salt it's usually smaller, and in an alloy it also counts how the atoms share the space.", "Our own script averages the atoms' charges, and gives any maximum of the density on a bond between two like atoms of a non-metal or metalloid to those atoms.", "The remaining notes are on the crystal's structure and ground state.", "The gap in r²SCAN is typically 20 to 30% too narrow, by our tests.", "r²SCAN can choose the wrong magnetic order, or give one to a crystal that really has none."], "structure": {"cell": {"a": 3.854, "c": 6.67}, "sites": [["Gd", "2d", "1/3", "2/3", 0.2816], ["O", "2d", "1/3", "2/3", 0.6288], ["S", "1a", 0, 0, 0]], "relaxed_in": "r²SCAN", "starting_structure": "a measured one from the Crystallography Open Database"}, "values": {"mean_charges_e": {"Gd": 2.07, "O": -1.38, "S": -1.38}, "mean_basin_volumes_Å3": {"Gd": 15.2, "O": 14.2, "S": 26.9}}, "ground_state": {"method": "r²SCAN", "program": "our DFT code", "energy_above_hull_meV_per_atom": 0, "magnetic_order": "antiferromagnetic"}, "run_times": {"this_property": ["Our DFT code, r²SCAN single point with Bader charges (10 atoms, 288 k-points, spin-polarised): 32 s on 16 vCPUs (AMD EPYC)."]}}